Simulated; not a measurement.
{"series": "6.33 guests per nm² at the asymmetric 35.4° boundary (1 -4 1)/(-11 -4 5) (Σ27) of Mo (bcc)", "what_changes": "the guest", "about": "These values are gathered from the members' own records, and the series may have further members that aren't given here. A pair of members is compared in the methods that have both. The methods disagree on it if two put it in opposite orders, each by more than any stated margin, and it's otherwise too close to tell if one is within that margin. Signs are counted likewise. A percentage is null where the mean size is within the margin. Agreement between methods doesn't show that they're right.", "quantities": [{"quantity": "the added specific resistance at 300 K, in fΩ m²", "methods_and_checks": ["Plane-wave DFT, of one flat boundary in a small repeat, which r²SCAN relaxed from learned potentials' proposals. Clean, it has about 0.94 fΩ m² in r²SCAN. A resistance is from the Landauer transmission, and leaves out the perfect crystals' ballistic one. We found no usable measurement of what a known amount of an impurity adds to a boundary's resistance. On elemental metals' clean boundaries this method missed its lab check, as in earlier studies, since real polycrystals resisted up to several times as much. These energies haven't been compared with measurements."], "members": [{"member": "C", "note": "The host has changed its form, which the added resistance includes. With the guests taken out again, r²SCAN relaxes it to 0.07 eV a repeat above the clean form, where it has 0.925 fΩ m² against the clean form's 0.944.", "r²SCAN": 0.263, "PBEsol": 0.241, "LAK": 0.286}, {"member": "O", "note": "The host has changed its form, which the added resistance includes. With the guests taken out again, r²SCAN relaxes it to 0.06 eV a repeat above the clean form, where it has 0.933 fΩ m² against the clean form's 0.944.", "r²SCAN": 0.283, "PBEsol": 0.258, "LAK": 0.299}], "agreement": {"margin": 0.01, "all methods": {"on_each_member's_sign": {"agree": 2, "disagree": 0}, "on_each_pair's_order": {"agree": 1, "disagree": 0}}, "PBEsol against r²SCAN": {"on_each_member's_sign": {"agree": 2, "disagree": 0}, "on_each_pair's_order": {"agree": 1, "disagree": 0}, "mean_difference": -0.0235, "mean_absolute_difference_as_percent_of_the_mean_size": 8.6, "mean_absolute_difference_in_changes_between_members_as_percent_of_their_mean_size": 15.0}, "LAK against r²SCAN": {"on_each_member's_sign": {"agree": 2, "disagree": 0}, "on_each_pair's_order": {"agree": 1, "disagree": 0}, "mean_difference": 0.0195, "mean_absolute_difference_as_percent_of_the_mean_size": 7.1, "mean_absolute_difference_in_changes_between_members_as_percent_of_their_mean_size": 35.0}}}, {"quantity": "the segregation energy from the bulk, in eV for each guest, which favours the boundary if negative", "methods_and_checks": ["Plane-wave DFT, of one flat boundary in a small repeat, which r²SCAN relaxed from learned potentials' proposals. Clean, it has about 0.94 fΩ m² in r²SCAN. A resistance is from the Landauer transmission, and leaves out the perfect crystals' ballistic one. We found no usable measurement of what a known amount of an impurity adds to a boundary's resistance. On elemental metals' clean boundaries this method missed its lab check, as in earlier studies, since real polycrystals resisted up to several times as much. These energies haven't been compared with measurements."], "members": [{"member": "C", "note": "The host has changed its form, which the added resistance includes. With the guests taken out again, r²SCAN relaxes it to 0.07 eV a repeat above the clean form, where it has 0.925 fΩ m² against the clean form's 0.944.", "r²SCAN": -2.18, "PBEsol": -2.19, "RPBE": -1.98}, {"member": "O", "note": "The host has changed its form, which the added resistance includes. With the guests taken out again, r²SCAN relaxes it to 0.06 eV a repeat above the clean form, where it has 0.933 fΩ m² against the clean form's 0.944.", "r²SCAN": -2.86, "PBEsol": -2.78, "RPBE": -2.77}], "agreement": {"margin": 0.1, "all methods": {"on_each_member's_sign": {"agree": 2, "disagree": 0}, "on_each_pair's_order": {"agree": 1, "disagree": 0}}, "PBEsol against r²SCAN": {"on_each_member's_sign": {"agree": 2, "disagree": 0}, "on_each_pair's_order": {"agree": 1, "disagree": 0}, "mean_difference": 0.035, "mean_absolute_difference_as_percent_of_the_mean_size": 1.8, "mean_absolute_difference_in_changes_between_members_as_percent_of_their_mean_size": 13.2}, "RPBE against r²SCAN": {"on_each_member's_sign": {"agree": 2, "disagree": 0}, "on_each_pair's_order": {"agree": 1, "disagree": 0}, "mean_difference": 0.145, "mean_absolute_difference_as_percent_of_the_mean_size": 5.8, "mean_absolute_difference_in_changes_between_members_as_percent_of_their_mean_size": 16.2}}}]}